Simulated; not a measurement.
{"step": "Ru(CH3NC(CH3)NCH2)(Me-amd)* → Ru(Me-amd)* + CH3NC(CH3)NCH2*", "abbreviations": {"Me-amd": "N,N'-dimethylacetamidinate, C4H9N2"}, "face": "Ru(10-11)", "about": "Part of a network of reactions for the thermal atomic layer deposition of Ru on itself. The slab was cut from the crystal at rev-vdW-DF2's lattice (a = 2.711, c = 4.276 Å), and is 6.5 Å thick, with its lowest 50% of atoms held. In rev-vdW-DF2 its surface energy is 10% above that of the lowest face that was tried, (0001). In rev-vdW-DF2's tests of this slab with Cl, CO and an adatom, a finer k-mesh than the energies' moved an energy of adsorption by up to 0.02 eV (1.0%), a wider cell (where the site was the same) by 0.008 eV (0.4%), and more held layers by 0.09 eV (4.8%), where the percentages are of those energies' mean size.", "method": "Plane-wave PAW DFT in our DFT code. rev-vdW-DF2 made the structures and vibrations, from starts that learned potentials proposed, and r²SCAN+rVV10, optB88-vdW and RPBE are single points on those structures. optB88-vdW is close kin to rev-vdW-DF2, so their agreement shows little, and RPBE has no dispersion, so it binds large fragments too weakly. A star marks what is adsorbed. Each fragment is alone in its cell on a clean face, where a film that grows is crowded and rough. Energies are electronic, with no zero-point energy unless they say so. The slab is Ru96, with its lowest 48 atoms held, in a cell of 1.59 nm² by 25 Å, with a dipole correction. Its k-mesh is 2×2 shifted for structures and 2×2 shifted for energies, which are extrapolated from a Gaussian smearing of 0.2 eV. Each energy had a search for lower electronic states. rev-vdW-DF2's also tested for a magnet, and the other methods have spin only where it found one. Wavenumbers are with the slab held still, so by the reduced mass the stretch of a bond to one of its atoms is too low, by up to about half where that atom is much the lighter. Reactants and products are each at their lowest found, and apart, from runs that aren't among those timed here. Atoms count as bonded within 1.22 times the sum of their covalent radii plus 0.1 Å, and hollows of different stacking aren't told apart.", "search": "The learned potential PET-MAD began 32 scans, and refined the lowest, which it also tried at 24 other places. Another learned potential climbed from 32 copies of the lowest tops. DFT tried 2 of the lowest paths, and a lower one may exist. Moves between sites and conformers are taken to be faster than the step. One calculator jumped between all these structures, which is the likely cause of any warning on its trajectory's energy.", "known_errors": ["Against 15 barriers of small molecules on Ru, Rh, Ir and NiAl, derived from measurements (three are those of functionals that match molecular beams, one of them RPBE), the mean absolute error was 0.41 eV (46% of the mean size) in rev-vdW-DF2, 0.50 (55%) in r²SCAN+rVV10, 0.35 (39%) in optB88-vdW and 0.16 (18%) in RPBE. On average rev-vdW-DF2 put the 7 from the gas 0.56 eV (77%) too low, the 5 splittings on the surface 0.29 eV (31%) too low and the 3 recombinations 0.28 eV (22%) too high. In rev-vdW-DF2, 29 differences between them of over 0.2 eV (0.87 on average) were 58% off, and 86% had the right sign. So rev-vdW-DF2 missed our pass mark (0.2 eV and 25%, with differences under 50% off and 85% right in sign). RPBE met it. Trends between faces are barely tested. No measured case had a halogen, a precursor or a large ligand, or was on Mo or a silicide.", "In all 26 whole reactions that were checked against tabulated enthalpies (of metal halides, carbonyls and RuO₄), all four methods put the way from the gaseous precursor to the film too far uphill, by a mean 1.6 to 1.9 eV a molecule (47% to 57% of the mean size). Their spread doesn't show this error, and how it's shared among the steps is unknown.", "A random 162 steps were searched again on PET-MAD alone, about three times as hard and from another seed. In rev-vdW-DF2 its top was over 0.1 eV lower (about 14% of a typical barrier) in 24, and that much higher in 11. Only 10 of the lower ones were converged saddles that lead to the products, and those were at most 0.5 eV lower.", "As a test of the program alone, VASP made r²SCAN+rVV10 single points on the same structures for 1099 steps of smaller fragments without spin. Its barriers differed from our DFT code's by a mean 0.004 eV (0.6% of their mean size), and by at most 0.03."], "outcome": "The top is a saddle that was converged on DFT's forces, with a negative curvature along its mode. DFT relaxations from its two sides gave the structures before and after it. Those could stop at 0.05 eV/Å, so either may be a shelf and no true minimum.", "top_above_the_reactants_eV": {"rev-vdW-DF2": 1.18, "r²SCAN+rVV10": 1.28, "optB88-vdW": 1.09, "RPBE": 0.91, "range": "0.37 eV, 33% of their mean size (0.19 eV without RPBE)"}, "reaction_energy_eV": {"rev-vdW-DF2": 0.07, "r²SCAN+rVV10": 0.06, "optB88-vdW": 0.03, "RPBE": -0.27, "range": "0.34 eV, 316% of their mean size (0.04 eV without RPBE)", "signs": "differ, but only by RPBE's"}, "rates": {"about": "By transition-state theory, at kT/h over the highest in free energy of the top and the two sides, with no tunnelling, diffusion or count of equivalent paths. Where two fragments meet, a constant is per site, and is to be multiplied by both coverages. The adsorbate's atoms vibrate harmonically on a rigid slab, with imaginary modes and those under 50 cm⁻¹ raised to that, which understates the entropy of what is loosely bound.", "°C": [200, 300, 400], "forward": {"rev-vdW-DF2_zero_point_change_to_the_top_eV": -0.04, "rev-vdW-DF2_prefactor_over_the_top_at_300_°C_per_s": "2.4e+14", "log10_rate_constant_per_s": {"rev-vdW-DF2": [2.1, 4.4, 5.9], "r²SCAN+rVV10": [1.1, 3.5, 5.2], "optB88-vdW": [3.1, 5.1, 6.6], "RPBE": [5.0, 6.8, 8.0], "range": [3.9, 3.3, 2.8], "range_without_RPBE": [2.0, 1.6, 1.4]}}, "backward": {"rev-vdW-DF2_zero_point_change_to_the_top_eV": 0.02, "rev-vdW-DF2_prefactor_over_the_top_at_300_°C_per_s": "2.4e+12", "log10_rate_constant_per_s": {"rev-vdW-DF2": [0.4, 2.5, 4.0], "r²SCAN+rVV10": [-0.8, 1.5, 3.1], "optB88-vdW": [0.9, 2.9, 4.3], "RPBE": [-0.3, 1.9, 3.4], "range": [1.7, 1.4, 1.2], "range_without_RPBE": [1.7, 1.4, 1.2]}}}, "in_rev-vdW-DF2": {"apart": {"Ru(CH3NC(CH3)NCH2)(Me-amd)*": "Ru to 4 Ru; C to 1 Ru (×3); N to 1 Ru (×4)", "Ru(Me-amd)*": "Ru to 4 Ru; N to 1 Ru; C to 1 Ru; N to 2 Ru", "CH3NC(CH3)NCH2*": "C to 2 Ru; N to 2 Ru; N to 1 Ru"}, "along_the_path": {"before": {"eV_against_the_top_on_the_structures_mesh": -0.56, "parting_Ru1–N11_Å": 2.16, "bonded": "Ru to 4 Ru; C to 1 Ru (×2); N to 2 Ru; N to 1 Ru (×3)"}, "top": {"eV_against_the_top_on_the_structures_mesh": 0.0, "parting_Ru1–N11_Å": 3.27, "bonded": "Ru to 4 Ru; C to 1 Ru (×2); N to 2 Ru; N to 1 Ru (×3)"}, "after": {"eV_against_the_top_on_the_structures_mesh": -0.03, "parting_Ru1–N11_Å": 3.52, "bonded": "Ru to 4 Ru; C to 1 Ru (×2); N to 2 Ru; N to 1 Ru (×3)"}}, "at_the_top": {"bonds_to_the_slab_Å": {"Ru1–Ru(s)": [2.5, 2.51, 2.62, 2.75], "C2–Ru(s)": [2.15], "N5–Ru(s)": [2.11, 2.12], "N11–Ru(s)": [2.06], "N20–Ru(s)": [2.05], "C21–Ru(s)": [2.22], "N26–Ru(s)": [2.03]}, "own_bonds_Å": {"C2–N5": 1.46, "N5–C6": 1.4, "C6–C7": 1.5, "C6–N11": 1.33, "N11–C12": 1.46, "Ru1–N20": 2.22, "C16–N20": 1.46, "N20–C21": 1.47, "C21–C22": 1.51, "Ru1–N26": 2.08, "C21–N26": 1.48, "N26–C27": 1.46}, "bader_charge_e": -1.0, "bader_charges_e": {"Ru1": 0.34, "C2": 0.15, "N5": -1.05, "C6": 0.85, "C7": 0.01, "N11": -1.07, "C12": 0.33, "C16": 0.33, "N20": -0.96, "C21": 0.45, "C22": 0.01, "N26": -0.94, "C27": 0.32}, "work_function_eV": {"clean": 5.2, "with_it": 3.8}, "d_band_centre_of_the_bonded_atoms_when_clean_eV": -1.38, "largest_move_of_a_slab_atom_Å": 0.17, "wavenumbers_cm-1": "65i 69 90 98 105 109 112 120 132 140 147 164 185 215 221 224 242 248 265 289 315 320 327 328 341 357 400 435 486 508 516 551 615 625 634 726 785 812 923 968 995 999 1002 1034 1057 1063 1065 1073 1096 1102 1115 1119 1129 1133 1192 1251 1337 1344 1362 1374 1377 1386 1399 1404 1408 1416 1418 1421 1429 1430 1440 1441 1453 2875 2886 2893 2896 2903 2913 2934 2954 2956 2964 2993 3001 3003 3009 3018 3026 3044", "structure_Å": "Ru1 0.00 0.00 1.64; C2 -1.02 -3.68 1.79; H3 -1.70 -2.93 2.22; H4 -1.00 -4.59 2.41; N5 0.31 -3.16 1.53; C6 1.09 -2.46 2.46; C7 0.59 -2.30 3.87; H8 0.90 -3.17 4.47; H9 -0.50 -2.25 3.89; H10 1.00 -1.40 4.35; N11 2.35 -2.23 2.10; C12 3.28 -1.64 3.06; H13 3.27 -2.18 4.01; H14 4.29 -1.70 2.64; H15 3.05 -0.57 3.24; C16 -3.13 -0.35 2.95; H17 -2.90 -0.06 3.99; H18 -4.16 -0.05 2.71; H19 -3.07 -1.45 2.87; N20 -2.17 0.25 2.03; C21 -2.12 1.71 1.93; C22 -2.97 2.51 2.90; H23 -4.03 2.29 2.74; H24 -2.72 2.28 3.95; H25 -2.82 3.58 2.73; N26 -0.66 1.94 1.99; C27 -0.11 2.83 3.01; H28 -0.48 3.87 2.87; H29 0.98 2.85 2.90; H30 -0.38 2.48 4.02; Ru(s) 1.87 0.13 -0.20; Ru(s) 0.14 -2.00 -0.24; Ru(s) -0.04 1.94 0.06; Ru(s) -1.94 -0.37 0.09; Ru(s) -1.59 -4.03 -0.25; Ru(s) 1.03 -4.45 0.03; Ru(s) 2.81 -2.35 0.10; Ru(s) -2.68 2.18 -0.17"}}, "notes": ["Whatever has over nine atoms other than H is in a wider cell than the rest. Each energy is taken against its own cell's clean slab."], "run_times": ["a search for a fragment's poses with the learned potential PET-MAD (126 atoms): 1,578 s on 16 vCPUs (Intel Xeon).", "a search for a step's saddles with the learned potential PET-MAD (126 atoms): 3,710 s on 16 vCPUs (Intel Xeon).", "rev-vdW-DF2 search for a saddle and its ends in our DFT code, with the learned potential PET-MAD choosing the steps (126 atoms): 3,802 s on 16 vCPUs (AMD EPYC).", "rev-vdW-DF2 relaxation of a slab in our DFT code (96 atoms): 107 s on 16 vCPUs (Intel Xeon).", "rev-vdW-DF2 single point on a slab in our DFT code, with a search for lower electronic states, 3 runs (96 to 126 atoms): 45 to 533 s each on 16 vCPUs (AMD EPYC, Intel Xeon).", "r²SCAN+rVV10 single point on a slab in our DFT code, with a search for lower electronic states, 2 runs (96 to 126 atoms): 422 to 573 s each on 16 vCPUs (Intel Xeon).", "optB88-vdW single point on a slab in our DFT code, with a search for lower electronic states, 2 runs (96 to 126 atoms): 58 to 81 s each on 16 vCPUs (AMD EPYC).", "RPBE single point on a slab in our DFT code, with a search for lower electronic states, 2 runs (96 to 126 atoms): 39 to 91 s each on 16 vCPUs (AMD EPYC, Intel Xeon).", "searches for saddles and their ends with a learned potential, and not DFT (126 atoms): 48 s on one shared H100.", "rev-vdW-DF2 force constants of an adsorbate by finite differences in our DFT code, 5 runs (126 atoms): 1,355 to 2,167 s each on 16 vCPUs (AMD EPYC, Intel Xeon)."]}